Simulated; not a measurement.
{"material": "amorphous Ge₂₅Sn₇Se₄₁S₂₇", "family": "selector and phase-change alloys", "design": {"base": "Se", "second": "Sn", "second_percent": 7, "third": "Ge", "third_percent": 25, "fourth": "S", "fourth_percent": 27}, "nominal_atomic_percent": {"Ge": 25.0, "S": 27.0, "Se": 41.0, "Sn": 7.0}, "method": "One cell of this glass, which learned potentials quenched from the melt and DFT then relaxed. One cell's values scatter about the glass's. The melts were cooled under a load, which was chosen to bring six trial glasses near their measured densities. So fast a quench leaves more disorder than a real glass has, and the composition may really crystallise or unmix. VASP then calculated the cells in r²SCAN+rVV10 at one k-point, without spin. A cell counts as relaxed if no force is over 0.15 eV/Å. A learned potential proposes how the ions follow a strain or a field, and directions in which it slides are pinned. That can leave one cell's modulus a fifth too high. The moduli are Voigt's averages, an upper bound. Neighbours are counted within 0.4 Å of the sum of their covalent radii but not across four-membered rings, and their means are over the atoms. The mean bond length averages each kind of bond's median. The formation energy is from the elements' crystals and molecules, whose runs had their own cutoff and k-meshes, with no correction. The electrons' responses are plain r²SCAN's. The spectrum is of independent electrons on a finer mesh, with the empty bands raised by HSE06's shift. Tauc's line is fitted where α is 100,000 to 400,000 per cm. The index is at 1550 nm, from that spectrum alone. The index leaves out the defects' absorption, below the Tauc gap or under 0.25 eV in r²SCAN. A nearly gapless cell's index can be a fifth from the others'.", "check_against_measurements": {"summary": "Against measurements on chalcogenide films and glasses, this method's mean error, and its root-mean-square error in a change, were: density 3% low and 4% (32 cases, and 1 with no value); Young's modulus 14% low and 20% (32 cases); index 7% high and 11% (18 cases); dielectric constant κ 4% high and 24% (8 cases, and 2 with no value); Tauc gap 22% low and 29% (27 cases). Over amorphous materials of all sorts, they were 1% high and 2% for 50 bond lengths, and 1% high and 13% for 53 coordination numbers. Between like materials the Tauc gap did no better than predicting no change. There were too few cases to judge dielectric constant κ. No formation energy or thermal conductivity was compared.", "properties": {"density": {"bar": "met", "least_change_taken_as_resolved": "10%"}, "Young's modulus": {"bar": "missed, with an error in a change of 20%, against a bar of 13% and 44% for predicting no change", "least_change_taken_as_resolved": "22%"}, "refractive index": {"bar": "missed, with an error in a change of 11%, against a bar of 3.5% and 22% for predicting no change", "least_change_taken_as_resolved": "13%"}, "mean bond length": {"bar": "missed, with an error in a change of 2.7% among films, against a bar of 2% and 22% for predicting no change", "least_change_taken_as_resolved": "4%"}, "mean coordination number": {"bar": "missed, with an error in a change of 13% (15% among films), against a bar of 10% and 69% for predicting no change", "least_change_taken_as_resolved": "17%"}}, "failed": {"Tauc gap, between like materials": "an error in a change of 29%, against a bar of 9% and 24% for predicting no change"}}, "atoms_in_the_cell": {"Ge": 25, "S": 27, "Se": 41, "Sn": 7}, "density_g_per_cm3": 3.732, "youngs_modulus_gpa": 12.753, "mean_coordination": 2.62, "mean_bond_length_angstrom": 2.358, "formation_energy_ev_per_atom": -0.231, "static_dielectric_constant": 8.168, "refractive_index": 2.339, "tauc_gap_ev": 1.622, "bulk_modulus_gpa": 11.931, "shear_modulus_gpa": 4.824, "electronic_dielectric_constant": 5.424, "hse06_gap_between_levels_at_gamma_ev": 1.947, "failures": [], "structure_from_the_learned_potential": {"cubic_cell_side_angstrom": 14.195, "positions_angstrom": {"Ge": [[3.356, 4.511, 11.46], [10.052, 6.856, 8.794], [0.63, 8.523, 0.818], [12.96, 8.629, 7.925], [6.077, 0.296, 3.533], [12.396, 6.934, 1.605], [11.28, 13.356, 8.026], [3.023, 6.358, 8.461], [6.447, 6.533, 13.38], [13.095, 2.893, 9.905], [9.977, 9.608, 2.562], [13.244, 4.088, 3.753], [6.946, 8.68, 4.413], [6.157, 3.302, 11.252], [9.177, 7.479, 11.506], [4.996, 11.507, 4.937], [8.327, 1.658, 12.473], [2.271, 10.887, 12.976], [11.763, 0.887, 14.153], [6.562, 13.848, 6.847], [12.516, 5.08, 7.193], [7.952, 12.254, 8.793], [2.896, 13.173, 2.616], [1.696, 9.865, 9.725], [14.01, 12.906, 6.945]], "S": [[1.02, 11.051, 6.613], [8.595, 6.112, 13.187], [5.157, 5.89, 8.309], [13.576, 6.553, 8.468], [5.559, 9.584, 5.903], [3.876, 0.772, 3.563], [8.781, 10.945, 1.17], [8.153, 12.326, 6.58], [2.317, 9.059, 11.725], [11.983, 12.773, 5.968], [6.53, 12.325, 3.551], [5.487, 5.489, 11.509], [13.146, 7.638, 13.811], [13.761, 1.72, 0.404], [2.011, 5.904, 10.471], [11.156, 6.87, 10.746], [10.095, 2.471, 13.759], [6.328, 2.311, 13.239], [11.083, 0.16, 1.985], [12.795, 5.811, 5.089], [6.863, 0.043, 9.013], [7.241, 6.594, 5.223], [8.633, 13.621, 12.491], [13.56, 3.206, 7.761], [6.78, 12.703, 12.933], [4.544, 12.934, 6.592], [3.733, 13.339, 0.531]], "Se": [[6.304, 9.058, 2.185], [13.833, 9.532, 5.883], [10.385, 1.338, 7.939], [11.038, 1.669, 10.155], [2.661, 7.498, 0.186], [10.205, 4.816, 7.636], [13.518, 9.797, 9.883], [6.99, 1.475, 5.381], [10.658, 8.691, 7.469], [7.849, 7.096, 9.592], [12.08, 10.697, 2.564], [2.643, 3.908, 13.62], [4.125, 2.628, 10.207], [10.148, 11.959, 9.562], [0.603, 10.852, 0.474], [9.031, 9.745, 4.71], [2.803, 8.696, 8.003], [1.344, 3.47, 3.597], [1.597, 12.734, 11.675], [2.646, 12.067, 9.682], [0.802, 1.642, 10.594], [14.158, 7.792, 2.967], [12.409, 4.575, 1.58], [1.358, 0.456, 6.519], [12.193, 2.132, 4.561], [8.349, 3.016, 10.484], [10.106, 7.324, 2.003], [13.343, 13.356, 9.145], [2.137, 5.016, 6.77], [6.495, 10.521, 9.436], [0.535, 13.497, 2.653], [5.488, 5.337, 4.583], [12.927, 4.515, 11.66], [3.085, 11.055, 3.64], [11.977, 13.08, 12.927], [4.315, 11.287, 14.179], [5.713, 5.372, 1.064], [9.581, 9.714, 12.147], [5.568, 8.68, 12.84], [7.224, 0.841, 1.58], [3.503, 6.589, 4.362]], "Sn": [[10.848, 12.123, 0.856], [7.184, 10.494, 11.881], [9.348, 2.213, 2.299], [4.371, 7.363, 2.075], [4.512, 3.814, 7.032], [0.395, 1.214, 4.314], [0.441, 2.979, 12.716]]}}, "structure_relaxed_by_dft": {"cubic_cell_side_angstrom": 14.428, "positions_angstrom": {"Ge": [[3.432, 4.635, 11.614], [10.26, 6.994, 9.016], [0.664, 8.721, 0.875], [13.161, 8.796, 8.157], [6.177, 0.247, 3.504], [12.721, 7.074, 1.751], [11.364, 13.644, 8.204], [3.075, 6.551, 8.656], [6.454, 6.651, 13.586], [13.412, 2.93, 9.995], [10.158, 9.725, 2.577], [13.598, 4.13, 3.899], [7.107, 8.881, 4.445], [6.384, 3.491, 11.282], [9.287, 7.607, 11.724], [5.092, 11.692, 4.964], [8.684, 1.579, 11.897], [2.257, 11.05, 13.201], [11.983, 0.85, 14.328], [6.61, 14.004, 6.918], [12.807, 5.233, 7.336], [7.982, 12.528, 9.045], [2.923, 13.334, 2.665], [1.642, 10.007, 9.965], [14.097, 13.118, 7.097]], "S": [[0.893, 11.284, 6.675], [8.619, 6.267, 13.418], [5.24, 6.301, 8.461], [13.801, 6.706, 8.678], [5.659, 9.753, 5.911], [3.94, 0.652, 3.636], [8.731, 10.806, 1.278], [8.183, 12.424, 6.815], [2.308, 9.199, 11.956], [12.067, 12.988, 6.14], [6.665, 12.499, 3.607], [5.532, 5.627, 11.694], [13.406, 7.769, 14.156], [14.019, 1.732, 0.347], [2.066, 6.05, 10.659], [11.28, 6.928, 11.013], [10.371, 2.36, 13.803], [6.725, 2.291, 13.068], [11.156, 0.131, 1.905], [13.205, 5.896, 5.228], [6.869, 0.097, 9.075], [7.337, 6.854, 5.437], [9.091, 13.234, 13.201], [13.852, 3.334, 7.841], [7.158, 12.666, 13.535], [4.588, 13.075, 6.652], [3.724, 13.457, 0.554]], "Se": [[6.398, 9.053, 2.197], [13.9, 9.741, 6.091], [10.556, 1.436, 8.082], [11.287, 1.85, 10.245], [2.681, 7.627, 0.282], [10.483, 5.01, 7.75], [13.698, 9.956, 10.125], [7.015, 1.383, 5.444], [10.853, 8.877, 7.735], [8.031, 7.316, 9.737], [12.104, 10.994, 2.296], [2.672, 3.917, 13.73], [4.278, 2.87, 10.238], [10.189, 12.359, 9.827], [0.572, 11.043, 0.45], [9.216, 9.892, 4.77], [2.657, 8.856, 8.17], [1.453, 3.427, 3.821], [1.529, 12.872, 11.874], [2.563, 12.217, 9.874], [0.86, 1.64, 10.703], [14.421, 8.12, 3.064], [12.891, 4.715, 1.702], [1.25, 0.416, 6.664], [12.464, 2.154, 4.531], [8.381, 3.551, 10.214], [10.439, 7.382, 2.218], [13.439, 13.568, 9.315], [2.314, 5.069, 7.007], [6.529, 10.847, 9.863], [0.56, 13.695, 2.729], [5.759, 5.516, 4.625], [13.222, 4.513, 11.777], [3.164, 11.209, 3.688], [12.354, 13.258, 13.222], [4.305, 11.413, 14.411], [5.602, 5.428, 0.947], [9.758, 9.833, 12.327], [5.601, 8.796, 13.065], [7.145, 0.91, 1.498], [3.652, 6.555, 4.5]], "Sn": [[10.577, 12.373, 0.635], [7.333, 10.573, 12.279], [9.486, 2.222, 1.922], [4.407, 7.408, 2.175], [4.775, 4.063, 7.379], [0.411, 1.172, 4.402], [0.46, 2.941, 12.86]]}}, "run_times": ["melt and quench on a learned NEP in LAMMPS, and an anneal on PET-MAD-S 1.6, 6 runs (100 atoms): 1,087 to 1,143 s each on 4 vCPUs (AMD EPYC).", "r²SCAN+rVV10 relaxation in VASP, 6 runs (100 atoms): 577 to 3,371 s each on 16 vCPUs (AMD EPYC, Intel Xeon).", "r²SCAN response to a field in VASP, 4 runs (100 atoms): 1,948 to 3,515 s each on 16 vCPUs (AMD EPYC, Intel Xeon).", "r²SCAN+rVV10 force constants in VASP, 4 runs (100 atoms): 561 to 1,007 s each on 16 vCPUs (AMD EPYC, Intel Xeon).", "r²SCAN+rVV10 elastic constants in VASP, 6 runs (100 atoms): 947 to 1,828 s each on 16 vCPUs (AMD EPYC, Intel Xeon).", "HSE06 levels in VASP, 4 runs (100 atoms): 190 to 276 s each on 16 vCPUs (AMD EPYC, Intel Xeon).", "r²SCAN optical spectrum in VASP, 4 runs (100 atoms): 536 to 872 s each on 16 vCPUs (AMD EPYC, Intel Xeon)."]}